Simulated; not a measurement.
{"material": "amorphous SiO₂/largely crystalline HfO₂ with an oxide layer of 75% Lu and 25% Al", "family": "dipole layers between amorphous silica and largely crystalline hafnia", "design": {"dopant": "Al", "codopant": "Lu", "share": 75}, "added_cations_1e14_per_cm2": {"Al": 1.81, "Lu": 5.44}, "method": "Learned potentials made this structure. NEP89 quenched the two films, and PET-MAD relaxed them, and then, with every mass set to 25 u, melted the middle of the stack at 5000 K, held it at 3200 K for 4.5 ps, cooled it to 1400 K in 9 ps and then to 100 K, and relaxed it. r²SCAN at 500 eV (PAW, Γ point, dipole correction) then relaxed it for up to 12 steps, towards 0.12 eV/Å. Atoms tagged 0 stayed where the potentials put them, and those tagged 2 moved as one body. The undoped stacks' and crystalline oxides' values were calculated beforehand in the DFT code, with the same PAW files. A threshold shift is the vacuum step of a blank, which is the same stack with a layer of HfO₂, less this stack's.", "check_against_measurements": "This method missed its check: for six elements, differences between mean shifts were 0.32 V off, where 0.25 was allowed and predicting no change gives 0.44. That supports a large change's direction, and not its size. The other quantities are unchecked. Measured with Al alone, in other stacks: +40 mV for each 10¹⁴/cm² (Suarez-Segovia et al., IEEE Electron Device Letters), and +0.12 V for 0.56 nm of its oxide (Zheng et al., IEEE Transactions on Electron Devices, 2022). No measured shift was compared for Lu.", "limits": "There is no silicon channel, gate metal or fixed charge, and the layer was put at the interface by hand. The potentials have no explicit long-range electrostatics. PET-MAD's energies favour large dipoles more than r²SCAN's do, so it probably exaggerates differences between layers. The slab's free faces can set its gap. The melt's height is fixed by an assumed volume for each oxide, which the added thickness mostly repeats.", "note": "This is one small glass. Its step scatters from glass to glass by 0.6 to 1.2 V, depending on the layer, so only the mean of many is a prediction. A state's shares are as the DFT code divides it among the atoms, and another division would give other shares.", "zero_of_the_shifts": "The blank only adds HfO₂ to HfO₂, which should shift nothing, yet its vacuum step lies 0.26 ± 0.05 V from that of the stack with no layer, for an unknown cause. So the zero of these shifts is unsure by about that much, and those from the blank were mostly more negative than the measured ones. This layer's mean shift is negative from the blank and positive from the stack with no layer, so the calculation doesn't show which way it moves a threshold.", "threshold_shift_of_all_cells_V": {"mean": -0.116, "standard_error": 0.075, "cells": 128, "mean_from_the_stack_with_no_layer": 0.149}, "r2SCAN": {"vacuum_step_hafnia_less_silica_eV": -1.083, "slab_gap_eV": 4.239, "highest_filled_state_shares": {"O": 0.9, "Si": 0.0, "Hf": 0.03, "Lu": 0.06, "Al": 0.0}, "lowest_empty_state_shares": {"O": 0.55, "Si": 0.04, "Hf": 0.08, "Lu": 0.32, "Al": 0.01}, "threshold_shift_V": -0.577, "largest_force_left_eV_per_angstrom": 0.076, "dopants": {"Al": {"effective_coordination_number": 4.45, "oxygen_bond_angstrom": 1.789, "share_of_its_oxygens_on_Si": 0.22, "share_of_its_oxygens_on_Hf": 0.56}, "Lu": {"effective_coordination_number": 5.33, "oxygen_bond_angstrom": 2.203, "share_of_its_oxygens_on_Si": 0.44, "share_of_its_oxygens_on_Hf": 0.56}}, "Si_O_Si_bridges": 43, "oxygens_on_one_Si": 10, "O_O_bonds": 0}, "structure_from_the_learned_potentials": {"cell_angstrom": [10.5, 10.5, 29.0], "elements": "O O O O O O Si O O O O Si O Si O O O O O O Si Si O O O Si O O Si Si O O Si O O O Si Si O O O Si O Si O Si O O O O O Si Si Si O O Si Si O Si O Si O Si O O O Si O O O Si O Hf Hf O O Hf O Hf Hf O O Hf O O Hf O O O O O Hf Hf Hf O O O O O O Hf O Hf O O O Hf O Hf O Hf Hf Hf O O Hf O O O O O O Hf O O O O O O O O Hf O O O Hf Hf O O Hf Hf O O O O Lu O Al Lu O O O O Lu Lu Lu Lu O O O O O Al", "tags": "01110010100100101010101110010100001011001011010001100111001001001101110112221122112222222111111122212222122211122111112121111222112112212122211111111111111111111111", "positions_angstrom": [[5.513, 0.102, 5.572], [9.464, 0.624, 9.727], [2.044, 0.652, 15.742], [5.975, 7.436, 10.786], [1.048, 9.253, 6.335], [4.401, 6.578, 8.46], [4.38, 3.174, 9.681], [0.268, 1.223, 5.531], [8.047, 2.571, 10.832], [9.171, 1.807, 7.517], [7.974, 6.078, 5.402], [5.443, 3.478, 12.546], [6.774, 4.021, 6.381], [9.333, 6.546, 8.144], [8.311, 0.421, 12.045], [2.059, 8.61, 8.649], [2.211, 10.345, 10.707], [5.366, 3.629, 8.462], [9.546, 6.649, 9.747], [2.837, 3.448, 9.022], [5.025, 7.728, 9.455], [8.251, 4.642, 6.181], [1.455, 4.532, 13.677], [10.336, 6.4, 12.337], [4.527, 8.905, 12.73], [6.03, 10.327, 8.586], [4.247, 4.987, 6.418], [6.698, 0.296, 9.989], [10.263, 1.562, 8.669], [2.299, 8.834, 10.191], [8.074, 7.434, 7.589], [4.642, 2.486, 6.163], [9.298, 1.867, 5.897], [9.106, 3.44, 5.459], [3.356, 1.056, 12.816], [2.879, 0.58, 6.071], [8.084, 1.023, 10.499], [0.474, 4.913, 12.437], [4.71, 0.629, 8.045], [7.489, 8.835, 5.476], [6.078, 1.971, 12.778], [4.408, 0.924, 6.455], [1.179, 7.962, 10.919], [2.936, 1.157, 11.268], [7.22, 0.104, 7.532], [5.694, 7.898, 12.369], [5.75, 8.758, 8.349], [9.016, 5.047, 7.57], [2.831, 7.26, 6.515], [1.814, 2.331, 11.242], [4.161, 1.66, 10.313], [1.318, 0.357, 6.451], [1.547, 7.996, 7.241], [1.541, 3.423, 10.066], [9.702, 4.06, 13.01], [1.147, 4.722, 10.95], [7.268, 7.373, 6.156], [4.265, 6.544, 6.838], [9.156, 8.547, 11.428], [5.257, 3.793, 6.85], [1.049, 0.831, 7.988], [6.565, 5.571, 14.206], [5.643, 7.14, 6.196], [7.098, 10.354, 5.92], [5.007, 3.907, 11.011], [3.824, 8.38, 10.299], [0.276, 7.023, 7.524], [8.532, 9.404, 12.621], [0.511, 7.477, 18.11], [0.242, 2.985, 9.241], [8.124, 0.929, 5.259], [10.19, 7.368, 11.06], [0.049, 2.047, 17.766], [0.406, 1.875, 23.311], [0.406, 7.13, 23.309], [5.659, 3.028, 23.732], [2.235, 9.986, 20.096], [0.021, 3.819, 15.081], [9.16, 8.28, 23.734], [9.157, 9.715, 22.205], [0.349, 0.908, 19.608], [7.403, 4.782, 18.096], [2.151, 8.278, 23.735], [7.406, 7.132, 23.314], [7.406, 0.626, 21.724], [3.906, 0.626, 21.722], [2.156, 4.464, 22.212], [5.657, 8.28, 23.741], [9.157, 5.838, 23.682], [2.185, 4.727, 20.04], [5.596, 1.987, 19.764], [3.795, 4.721, 18.071], [5.535, 8.81, 18.03], [2.141, 8.616, 18.578], [7.361, 0.848, 19.569], [9.257, 9.97, 20.038], [7.41, 3.352, 21.918], [3.906, 5.877, 21.727], [0.409, 5.869, 21.729], [7.465, 2.177, 17.988], [0.408, 3.343, 21.92], [3.906, 7.128, 23.313], [5.653, 0.588, 23.679], [2.155, 9.713, 22.204], [5.658, 6.6, 13.344], [0.406, 8.593, 21.911], [2.159, 5.836, 23.684], [5.658, 4.469, 22.208], [5.894, 9.08, 16.072], [3.898, 0.895, 19.635], [9.109, 7.196, 19.799], [5.656, 9.716, 22.21], [9.16, 4.466, 22.211], [7.422, 6.09, 19.648], [5.64, 4.774, 20.058], [9.128, 4.678, 20.068], [0.424, 6.056, 19.634], [5.822, 7.244, 19.375], [2.154, 3.025, 23.74], [6.809, 4.335, 13.1], [3.907, 3.351, 21.923], [1.737, 3.436, 16.074], [0.4, 4.616, 18.227], [3.94, 6.083, 19.558], [9.13, 1.999, 19.899], [9.155, 0.585, 23.678], [3.907, 8.6, 21.925], [0.406, 0.619, 21.726], [5.44, 9.962, 19.958], [9.276, 9.397, 16.501], [7.405, 5.878, 21.73], [2.074, 2.037, 19.636], [9.263, 8.702, 18.356], [9.157, 3.028, 23.737], [5.654, 5.838, 23.682], [4.523, 1.331, 15.27], [7.407, 1.882, 23.307], [2.139, 3.533, 18.195], [7.406, 8.6, 21.923], [2.155, 0.583, 23.676], [3.905, 1.878, 23.308], [9.096, 3.415, 18.383], [2.182, 7.225, 20.003], [6.196, 5.007, 15.689], [7.912, 6.382, 14.71], [7.006, 8.824, 12.961], [8.257, 2.552, 12.92], [0.578, 10.012, 18.143], [7.742, 5.6, 16.48], [0.012, 0.545, 16.114], [4.279, 3.845, 13.541], [9.211, 9.512, 14.029], [3.78, 7.562, 18.032], [9.102, 4.445, 16.29], [7.802, 8.459, 15.398], [5.626, 3.458, 18.203], [5.144, 0.187, 13.643], [2.92, 2.595, 14.386], [7.9, 7.201, 17.336], [7.374, 9.72, 18.364], [3.787, 10.093, 17.891], [3.792, 2.123, 17.787], [9.78, 2.053, 14.705], [3.542, 0.802, 16.596]]}, "structure_after_r2SCAN": {"cell_angstrom": [10.5, 10.5, 29.0], "elements": "O O O O O O Si O O O O Si O Si O O O O O O Si Si O O O Si O O Si Si O O Si O O O Si Si O O O Si O Si O Si O O O O O Si Si Si O O Si Si O Si O Si O Si O O O Si O O O Si O Hf Hf O O Hf O Hf Hf O O Hf O O Hf O O O O O Hf Hf Hf O O O O O O Hf O Hf O O O Hf O Hf O Hf Hf Hf O O Hf O O O O O O Hf O O O O O O O O Hf O O O Hf Hf O O Hf Hf O O O O Lu O Al Lu O O O O Lu Lu Lu Lu O O O O O Al", "tags": "01110010100100101010101110010100001011001011010001100111001001001101110112221122112222222111111122212222122211122111112121111222112112212122211111111111111111111111", "positions_angstrom": [[5.513, 0.102, 5.572], [9.471, 0.627, 9.732], [1.668, 0.72, 15.44], [6.101, 7.462, 10.675], [1.048, 9.253, 6.335], [4.401, 6.578, 8.46], [4.361, 3.146, 9.658], [0.268, 1.223, 5.531], [7.928, 2.533, 10.747], [9.171, 1.807, 7.517], [7.974, 6.078, 5.402], [5.245, 3.497, 12.529], [6.774, 4.021, 6.381], [9.333, 6.546, 8.144], [8.272, 0.426, 12.056], [2.059, 8.61, 8.649], [2.221, 10.28, 10.71], [5.366, 3.629, 8.462], [9.534, 6.694, 9.743], [2.837, 3.448, 9.022], [5.061, 7.716, 9.431], [8.251, 4.642, 6.181], [1.233, 4.534, 13.639], [10.248, 6.442, 12.31], [4.876, 9.237, 12.506], [6.03, 10.327, 8.586], [4.247, 4.987, 6.418], [6.705, 0.224, 9.992], [10.263, 1.562, 8.669], [2.346, 8.772, 10.191], [8.074, 7.434, 7.589], [4.642, 2.486, 6.163], [9.298, 1.867, 5.897], [9.106, 3.44, 5.459], [3.233, 1.04, 12.836], [2.879, 0.58, 6.071], [8.068, 0.982, 10.484], [0.324, 4.934, 12.362], [4.71, 0.629, 8.045], [7.489, 8.835, 5.476], [5.901, 2.018, 12.871], [4.408, 0.924, 6.455], [1.305, 7.797, 10.905], [2.92, 1.113, 11.265], [7.22, 0.104, 7.532], [5.835, 8.018, 12.215], [5.75, 8.758, 8.349], [9.016, 5.047, 7.57], [2.831, 7.26, 6.515], [1.797, 2.303, 11.215], [4.144, 1.634, 10.314], [1.318, 0.357, 6.451], [1.547, 7.996, 7.241], [1.533, 3.417, 10.056], [9.505, 4.115, 12.859], [1.085, 4.712, 10.927], [7.268, 7.373, 6.156], [4.265, 6.544, 6.838], [9.435, 8.745, 11.364], [5.257, 3.793, 6.85], [1.049, 0.831, 7.988], [6.297, 5.666, 14.035], [5.643, 7.14, 6.196], [7.098, 10.354, 5.92], [4.933, 3.907, 10.973], [3.858, 8.294, 10.323], [0.276, 7.023, 7.524], [8.686, 9.429, 12.6], [-0.046, 7.529, 17.883], [0.235, 2.987, 9.227], [8.124, 0.929, 5.259], [10.252, 7.402, 11.022], [-0.405, 2.102, 17.578], [-0.152, 1.898, 23.094], [-0.151, 7.153, 23.092], [5.101, 3.051, 23.515], [1.671, 10.004, 19.865], [-0.335, 3.885, 14.985], [8.602, 8.302, 23.516], [8.599, 9.738, 21.988], [-0.165, 0.922, 19.37], [6.907, 4.841, 17.882], [1.593, 8.3, 23.518], [6.848, 7.154, 23.097], [6.848, 0.648, 21.507], [3.348, 0.648, 21.505], [1.598, 4.487, 21.995], [5.099, 8.302, 23.524], [8.599, 5.86, 23.465], [1.632, 4.769, 19.838], [5.078, 1.99, 19.559], [3.256, 4.773, 17.873], [4.993, 8.887, 17.816], [1.61, 8.646, 18.339], [6.845, 0.902, 19.363], [8.759, 9.998, 19.81], [6.852, 3.375, 21.7], [3.348, 5.9, 21.51], [-0.148, 5.891, 21.512], [6.94, 2.214, 17.775], [-0.15, 3.365, 21.703], [3.348, 7.15, 23.096], [5.096, 0.61, 23.462], [1.597, 9.735, 21.987], [5.464, 6.75, 13.172], [-0.152, 8.615, 21.694], [1.601, 5.858, 23.466], [5.1, 4.491, 21.991], [5.482, 9.303, 15.77], [3.347, 0.919, 19.454], [8.549, 7.242, 19.581], [5.098, 9.739, 21.992], [8.602, 4.489, 21.994], [6.888, 6.113, 19.457], [5.102, 4.811, 19.839], [8.59, 4.705, 19.854], [-0.132, 6.111, 19.418], [5.309, 7.271, 19.078], [1.596, 3.047, 23.523], [6.589, 4.396, 13.006], [3.349, 3.373, 21.706], [1.338, 3.459, 15.958], [-0.134, 4.692, 18.004], [3.41, 6.128, 19.321], [8.606, 2.018, 19.686], [8.597, 0.608, 23.46], [3.349, 8.622, 21.707], [-0.152, 0.641, 21.508], [4.811, 9.937, 19.741], [8.524, 9.728, 16.413], [6.847, 5.901, 21.512], [1.515, 2.071, 19.527], [8.738, 8.769, 18.142], [8.599, 3.05, 23.52], [5.097, 5.86, 23.465], [4.159, 1.64, 15.331], [6.849, 1.904, 23.09], [1.592, 3.56, 18.074], [6.848, 8.622, 21.706], [1.597, 0.606, 23.459], [3.347, 1.9, 23.091], [8.586, 3.429, 18.171], [1.639, 7.256, 19.756], [5.787, 5.161, 15.485], [7.681, 6.375, 14.566], [7.292, 8.576, 12.851], [8.046, 2.608, 12.832], [0.092, 10.046, 17.847], [7.346, 5.638, 16.298], [-0.395, 0.485, 15.784], [4.014, 3.901, 13.413], [9.309, 9.56, 14.044], [3.256, 7.619, 17.799], [8.627, 4.389, 16.113], [7.413, 8.504, 15.21], [5.097, 3.489, 18.001], [4.962, 0.306, 13.894], [2.567, 2.7, 14.212], [7.487, 7.283, 17.058], [6.794, 9.709, 18.276], [3.268, 10.155, 17.654], [3.212, 2.18, 17.712], [9.445, 2.122, 14.541], [3.04, 0.939, 16.448]]}, "run_times": ["melt and quench of 2 cells with the learned potential PET-MAD, 64 runs (164 atoms): 2,341 to 5,345 s each on 4 vCPUs (AMD EPYC, Intel Xeon).", "r²SCAN relaxation, 128 runs (164 atoms): 129 to 1,800 s each on 16 vCPUs (AMD EPYC, Intel Xeon).", "HSE06 single point, 4 runs (164 atoms): 453 to 1,175 s each on 16 vCPUs (AMD EPYC, Intel Xeon)."]}